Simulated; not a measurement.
{"formula": "Rb3ZnNi2F9", "space_group": "P-3m1", "property": "effective masses", "method": {"name": "r²SCAN+U without spin–orbit coupling or phonons, as the bare bands' conductivity masses, averaged over each edge's carriers at 300 K", "program": "The DFT code and BoltzTraP2 26.3.1"}, "notes": ["A carrier's mass is the harmonic mean over directions.", "The distance to the next band is the least at one k-point, among the states within 0.1 eV of the edge.", "The moments are held in their order, which a real crystal may have lost at 300 K. Another order, even of nearly the same energy, can halve or double a heavy mass.", "These masses can depend strongly on the U, and with the same U two codes differed by a quarter in one of our tests. Real carriers in such a crystal may hop as small polarons, which are left out.", "The remaining notes are on the crystal's structure and ground state.", "In our tests on five chlorides and bromides, the gap in r²SCAN with a U was up to 1.5 eV too narrow. We have tested no fluoride, whose gap may be several eV too narrow.", "r²SCAN+U can choose the wrong magnetic order, or give one to a crystal that really has none."], "caution": "Some of these results are doubtful; see the notes after them.", "values": {"electron_mass_mₑ": 4.5, "electron_masses_by_direction_mₑ": {"in the ab plane": 3.7, "along c": 8.6}, "electron_density_of_states_mass_mₑ": 7.7, "effective_density_of_conduction_states_at_300_K_per_cm3": 5.4e+20, "conduction_bottom_at": "L", "distance_to_the_next_conduction_band_of_its_spin_eV": 0.08, "hole_mass_mₑ": 22, "hole_masses_by_direction_mₑ": {"in the ab plane": 20, "along c": 28}, "hole_density_of_states_mass_mₑ": 32, "effective_density_of_valence_states_at_300_K_per_cm3": 4.5e+21, "valence_top_at": "K", "distance_to_the_next_valence_band_of_its_spin_eV": 0.0}, "structure": {"cell": {"a": 5.779, "c": 7.078}, "sites": [["Rb", "1a", 0, 0, 0], ["Rb", "2d", "1/3", "2/3", 0.3325], ["Zn", "1b", 0, 0, 0.5], ["Ni", "2d", "1/3", "2/3", 0.8337], ["F", "3e", 0.5, 0, 0], ["F", "6i", 0.1674, 0.8326, 0.6675]], "relaxed_in": "r²SCAN+U (U = 2.4 eV on Ni)", "starting_structure": "a calculated one from the Alexandria database"}, "ground_state": {"method": "r²SCAN+U", "program": "dft", "energy_above_hull_meV_per_atom": 2, "magnetic_order": "antiferromagnetic"}, "notes_on_the_results": {"notes": ["The valence band comes within 0.02 eV of its top at L too.", "The remaining notes are on the crystal's structure and ground state.", "In rougher runs, whose k-points may differ, another magnetic order lies only 1.1 meV per Ni above the one that is given, and has a gap in r²SCAN+U that is about 0.3 eV narrower."], "on_the_method": {"known_error": "We have no test on magnets or on bands as narrow as its electrons' and holes', whose masses depend strongly on the functional and the U, and whose real carriers often hop as small polarons."}}, "run_times": {"this_property": ["r²SCAN+U single point with band energies, 5 runs (15 atoms, 243 k-points, spin-polarised): from 17 s (bands at 38 k-points) to 2.2 min (bands at 320 k-points) on 16 vCPUs, summing to 5.3 min.", "BoltzTraP2, band interpolation and Boltzmann transport (15 atoms, 14 bands, 400 irreducible k-points): 8 s on 4 vCPUs (Intel Xeon).", "Together these used 85 vCPU-minutes."]}}